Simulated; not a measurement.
{"formula": "C22H16N6O10Zn", "space_group": "P-1", "property": "orbital make-up of the electronic states", "method": {"name": "r²SCAN+rVV10, with Löwdin's projections of the states", "program": "our DFT code", "known_error": "In our tests on 61 crystals, our DFT code and VASP agreed within 0.05 eV on a centre and 1 point on a share nine times in ten, but another choice of orbitals often changes a share by 10 to 60% of itself, and typically moves a centre by 0.1 eV, or by 0.3 for an early metal's d and 0.7 for a metal's p."}, "notes": ["Our DFT code projects the states on free atoms' orbitals, made orthogonal by Löwdin's method, and our own script averages over energy, so counts and shares are approximate.", "A shell's centre is the mean energy of the middle 80% of its filled states, over all its element's atoms, and its marks are the means around their 10% and 90% points. Its count includes its share of the bonds, so a formally empty shell has one too.", "What a shell has below the lowest energy that is counted, as in the 2s bands of N, O and F, is left out, so its count can be short.", "In our tests against measurement (in arXiv:1505.05245 and arXiv:2007.11150), r²SCAN put the d states of Zn and Cd 1.6 to 3.2 eV too high.", "Energies are from the valence-band top, and states are counted down to −12 eV, or −17 for Zn 3d. A shell may have gaps between its marks, so its centre is a mean and needn't be a level. Weight in a distant band can pull a mark far out, and the centre too.", "The shares of the highest filled and the lowest empty state are means over any states that are degenerate with them. Those within 0.3 eV can differ, since a flatter band nearby can outweigh that state.", "The rest of the states lies in shells that aren't named, such as most elements' outer s, or in no orbital, as between the atoms. Most metals' empty p shells aren't projected on, so their neighbours' counts and shares take in part of that weight.", "The remaining notes are on the crystal's structure and ground state.", "In a crystal of molecules, the gap in r²SCAN+rVV10 was typically 35 to 45% narrower than by G₀W₀ in our tests."], "values": {"filled_shells": {"Zn 3d": {"electrons_per_atom": 10.0, "centre_eV": -4.4, "lower_mark_eV": -5.6, "upper_mark_eV": -2.7}, "C 2p": {"electrons_per_atom": 2.6, "centre_eV": -4.94, "lower_mark_eV": -9.4, "upper_mark_eV": -1.2}, "O 2p": {"electrons_per_atom": 4.6, "centre_eV": -3.32, "lower_mark_eV": -7.9, "upper_mark_eV": -0.5}, "N 2p": {"electrons_per_atom": 2.9, "centre_eV": -5.01, "lower_mark_eV": -8.8, "upper_mark_eV": -1.3}, "H 1s": {"electrons_per_atom": 0.6, "centre_eV": -5.99, "lower_mark_eV": -9.7, "upper_mark_eV": -3.3}}, "shares_within_0.3_eV_of_the_valence_band_top_percent": {"O 2p": 73, "C 2p": 20, "N 2p": 4, "Zn 3d": 1, "H 1s": 1, "the rest": 2}, "shares_within_0.3_eV_of_the_conduction_band_bottom_percent": {"C 2p": 76, "O 2p": 20, "N 2p": 2, "the rest": 2}, "shares_of_the_highest_filled_state_percent": {"O 2p": 93, "C 2p": 3, "N 2p": 2, "the rest": 1}, "shares_of_the_lowest_empty_state_percent": {"C 2p": 77, "O 2p": 19, "N 2p": 2, "the rest": 2}}, "structure": {"cell": {"a": 6.804, "b": 7.874, "c": 10.198, "alpha": 96.14, "beta": 91.23, "gamma": 94.56}, "sites": [["Zn", "1a", 0, 0, 0], ["C", "2i", 0.0255, 0.8266, 0.2303], ["C", "2i", 0.0261, 0.7241, 0.3333], ["C", "2i", 0.0663, 0.4393, 0.6879], ["C", "2i", 0.1337, 0.9911, 0.2713], ["C", "2i", 0.1433, 0.8234, 0.4471], ["C", "2i", 0.1431, 0.3773, 0.9102], ["C", "2i", 0.1524, 0.4891, 0.8132], ["C", "2i", 0.2072, 0.9926, 0.4001], ["C", "2i", 0.274, 0.254, 0.2484], ["C", "2i", 0.3226, 0.1355, 0.4557], ["C", "2i", 0.3551, 0.2682, 0.376], ["O", "2i", 0.1793, 0.7767, 0.5538], ["O", "2i", 0.2602, 0.9093, 0.9327], ["O", "2i", 0.4091, 0.6886, 0.0827], ["O", "2i", 0.4433, 0.6436, 0.2878], ["O", "2i", 0.4454, 0.1133, 0.7738], ["N", "2i", 0.0535, 0.2173, 0.8893], ["N", "2i", 0.1611, 0.1146, 0.1938], ["N", "2i", 0.4691, 0.7388, 0.1994], ["H", "2i", 0.0733, 0.5278, 0.6133], ["H", "2i", 0.2105, 0.4178, 1.0066], ["H", "2i", 0.2257, 0.6163, 0.8364], ["H", "2i", 0.3024, 0.3588, 0.189], ["H", "2i", 0.3381, 0.8447, 0.9895], ["H", "2i", 0.3476, 0.9864, 0.8856], ["H", "2i", 0.3851, 0.1449, 0.5553], ["H", "2i", 0.4456, 0.3839, 0.4115]], "relaxed_in": "r²SCAN+rVV10", "starting_structure": "a measured one from the Crystallography Open Database"}, "ground_state": {"method": "r²SCAN+rVV10", "program": "our DFT code", "energy_above_hull_meV_per_atom": 372, "magnetic_order": "none"}, "notes_on_the_results": {"notes": ["The remaining notes are on the crystal's structure and ground state.", "Its volume ends 7% smaller than in the measured structure from which it began. The calculation leaves out thermal and zero-point expansion."]}, "run_times": {"this_property": ["Our DFT code, r²SCAN+rVV10 single point with density of states (55 atoms, 48 k-points, 336-point k-mesh for the density of states): 2.1 min on 16 vCPUs (AMD EPYC)."]}}